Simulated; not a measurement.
{"step": "H2* + F* → HF* + H*", "face": "PtSi(011)", "about": "Part of a network of reactions for the thermal atomic layer deposition of PtSi on itself. The slab was cut from the crystal at rev-vdW-DF2's lattice (a = 5.657, b = 3.626, c = 5.967 Å), and is 8.2 Å thick, with its lowest 50% of atoms held and Si outermost. In rev-vdW-DF2 it had the lowest surface energy of 37 endings of 9 low-index faces that aren't polar, each in its smallest cell, at chemical potentials midway between those of the film's equilibria with its two neighbouring solids. In rev-vdW-DF2's tests of this slab with Cl, CO and an adatom, a finer k-mesh than the energies' moved an energy of adsorption by up to 0.02 eV (1.4%), and more held layers by 0.11 eV (9.7%), where the percentages are of those energies' mean size.", "method": "Plane-wave PAW DFT in our DFT code. rev-vdW-DF2 made the structures and vibrations, from starts that learned potentials proposed, and r²SCAN+rVV10, optB88-vdW and RPBE are single points on those structures. optB88-vdW is close kin to rev-vdW-DF2, so their agreement shows little, and RPBE has no dispersion, so it binds large fragments too weakly. A star marks what is adsorbed. Each fragment is alone in its cell on a clean face, where a film that grows is crowded and rough. Energies are electronic, with no zero-point energy unless they say so. The slab is Pt48Si48, with its lowest 48 atoms held, in a cell of 1.58 nm² by 27.5 Å, with a dipole correction. Its k-mesh is 2×2 shifted for structures and 2×2 shifted for energies, which are extrapolated from a Gaussian smearing of 0.2 eV. Each energy had a search for lower electronic states. rev-vdW-DF2's also tested for a magnet, and the other methods have spin only where it found one. Wavenumbers are with the slab held still, so by the reduced mass the stretch of a bond to one of its atoms is too low, by up to about half where that atom is much the lighter. Reactants and products are each at their lowest found, and apart, from runs that aren't among those timed here. For a metal complex that any cycle doses, a whole silane, H2, O2, O3 and N2O, that is only among the forms in which it lands from the gas. Atoms count as bonded within 1.22 times the sum of their covalent radii plus 0.1 Å, and hollows of different stacking aren't told apart.", "search": "The learned potential PET-MAD began 18 scans and 40 guesses with the bonds half made, and refined the lowest, which it also tried at 24 other places. Another learned potential climbed from 32 copies of the lowest tops. DFT tried 1 of the lowest paths, and a lower one may exist. Moves between sites and conformers are taken to be faster than the step. One calculator jumped between all these structures, which is the likely cause of any warning on its trajectory's energy.", "known_errors": ["Against 15 barriers of small molecules on Ru, Rh, Ir and NiAl, derived from measurements (three are those of functionals that match molecular beams, one of them RPBE), the mean absolute error was 0.41 eV (46% of the mean size) in rev-vdW-DF2, 0.50 (55%) in r²SCAN+rVV10, 0.35 (39%) in optB88-vdW and 0.16 (18%) in RPBE. On average rev-vdW-DF2 put the 7 from the gas 0.56 eV (77%) too low, the 5 splittings on the surface 0.29 eV (31%) too low and the 3 recombinations 0.28 eV (22%) too high. In rev-vdW-DF2, 29 differences between them of over 0.2 eV (0.87 on average) were 58% off, and 86% had the right sign. So rev-vdW-DF2 missed our pass mark (0.2 eV and 25%, with differences under 50% off and 85% right in sign). RPBE met it. Trends between faces are barely tested. No measured case had a halogen, a precursor or a large ligand, or was on Mo or a silicide.", "A random 162 steps were searched again on PET-MAD alone, about three times as hard and from another seed. In rev-vdW-DF2 its top was over 0.1 eV lower (about 14% of a typical barrier) in 24, and that much higher in 11. Only 10 of the lower ones were converged saddles that lead to the products, and those were at most 0.5 eV lower.", "As a test of the program alone, VASP made r²SCAN+rVV10 single points on the same structures for 1099 steps of smaller fragments without spin. Its barriers differed from our DFT code's by a mean 0.004 eV (0.6% of their mean size), and by at most 0.03."], "outcome": "The top is a saddle that was converged on DFT's forces, with a negative curvature along its mode. DFT relaxations from its two sides gave the structures before and after it. Those could stop at 0.05 eV/Å, so either may be a shelf and no true minimum.", "top_above_the_reactants_eV": {"rev-vdW-DF2": 1.64, "r²SCAN+rVV10": 1.66, "optB88-vdW": 1.75, "RPBE": 1.77, "range": "0.13 eV, 8% of their mean size (0.11 eV without RPBE)"}, "reaction_energy_eV": {"rev-vdW-DF2": 0.98, "r²SCAN+rVV10": 1.01, "optB88-vdW": 1.04, "RPBE": 0.97, "range": "0.07 eV, 7% of their mean size (0.06 eV without RPBE)", "signs": "agree"}, "rates": {"about": "By transition-state theory, at kT/h over the highest in free energy of the top and the two sides, with no tunnelling, diffusion or count of equivalent paths. Where two fragments meet, a constant is per site, and is to be multiplied by both coverages. The adsorbate's atoms vibrate harmonically on a rigid slab, with imaginary modes and those under 50 cm⁻¹ raised to that, which understates the entropy of what is loosely bound.", "°C": [200, 300, 400], "forward": {"rev-vdW-DF2_zero_point_change_to_the_top_eV": 0.02, "rev-vdW-DF2_prefactor_over_the_top_at_300_°C_per_s": "1.7e+10", "log10_rate_constant_per_s": {"rev-vdW-DF2": [-7.3, -4.4, -2.3], "r²SCAN+rVV10": [-7.5, -4.5, -2.5], "optB88-vdW": [-8.5, -5.4, -3.2], "RPBE": [-8.6, -5.5, -3.3], "range": [1.3, 1.1, 1.0], "range_without_RPBE": [1.2, 1.0, 0.9]}}, "backward": {"rev-vdW-DF2_zero_point_change_to_the_top_eV": -0.09, "rev-vdW-DF2_prefactor_over_the_top_at_300_°C_per_s": "1.6e+11", "log10_rate_constant_per_s": {"rev-vdW-DF2": [5.3, 6.3, 6.9], "r²SCAN+rVV10": [5.3, 6.3, 7.0], "optB88-vdW": [4.7, 5.8, 6.5], "RPBE": [3.8, 5.1, 5.9], "range": [1.5, 1.2, 1.1], "range_without_RPBE": [0.6, 0.5, 0.5]}}}, "in_rev-vdW-DF2": {"apart": {"H2*": "no bond to the slab", "F*": "F to 1 Si", "HF*": "no bond to the slab", "H*": "H to 1 Si"}, "along_the_path": {"before": {"eV_against_the_top_on_the_structures_mesh": -1.62, "parting_H1–H2_Å": 0.75, "forming_H1–F3_Å": 2.76, "bonded": "F to 1 Si"}, "top": {"eV_against_the_top_on_the_structures_mesh": 0.0, "parting_H1–H2_Å": 1.09, "forming_H1–F3_Å": 1.17, "bonded": "H to 1 Si; F to 1 Si"}, "after": {"eV_against_the_top_on_the_structures_mesh": -0.52, "parting_H1–H2_Å": 1.76, "forming_H1–F3_Å": 0.94, "bonded": "H to 1 Si"}}, "at_the_top": {"bonds_to_the_slab_Å": {"H2–Si(s)": [1.65], "F3–Si(s)": [1.89]}, "own_bonds_Å": {"H1–F3": 1.17}, "bader_charge_e": -0.78, "bader_charges_e": {"H1": 0.52, "H2": -0.53, "F3": -0.77}, "work_function_eV": {"clean": 5.07, "with_it": 4.9}, "largest_move_of_a_slab_atom_Å": 0.15, "wavenumbers_cm-1": "1056i 115 215 425 491 983 1023 1244 1610", "structure_Å": "H1 0.00 0.00 1.57; H2 0.82 0.71 1.46; F3 -0.87 -0.77 1.64; Si(s) 1.06 1.11 -0.12; Si(s) -1.29 -1.33 -0.11"}}, "run_times": ["a search for a fragment's poses with the learned potential PET-MAD (98 atoms): 103 s on 16 vCPUs (AMD EPYC).", "a search for a step's saddles with the learned potential PET-MAD (99 atoms): 1,037 s on 16 vCPUs (AMD EPYC).", "rev-vdW-DF2 search for a saddle and its ends in our DFT code, with the learned potential PET-MAD choosing the steps (99 atoms): 712 s on 16 vCPUs (Intel Xeon).", "rev-vdW-DF2 relaxation of a slab in our DFT code (96 atoms): 43 s on 16 vCPUs (AMD EPYC).", "rev-vdW-DF2 single point on a slab in our DFT code, with a search for lower electronic states, 3 runs (96 to 99 atoms): 36 to 480 s each on 16 vCPUs (AMD EPYC, Intel Xeon).", "r²SCAN+rVV10 single point on a slab in our DFT code, with a search for lower electronic states, 2 runs (96 to 99 atoms): 139 to 197 s each on 16 vCPUs (AMD EPYC).", "optB88-vdW single point on a slab in our DFT code, with a search for lower electronic states, 2 runs (96 to 99 atoms): 39 to 86 s each on 16 vCPUs (AMD EPYC, Intel Xeon).", "RPBE single point on a slab in our DFT code, with a search for lower electronic states, 2 runs (96 to 99 atoms): 25 to 30 s each on 16 vCPUs (AMD EPYC).", "searches for saddles and their ends with a learned potential, and not DFT (99 atoms): 20 s on one shared H100.", "rev-vdW-DF2 force constants of an adsorbate by finite differences in our DFT code (99 atoms): 344 s on 16 vCPUs (AMD EPYC)."]}